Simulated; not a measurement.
{"formula": "Sr3SnBr4F4", "space_group": "P4mm", "property": "Bader charges", "method": {"name": "r²SCAN, with Bader's analysis of the density", "program": "our DFT code", "known_error": "In our tests on over 100 crystals, our DFT code's and VASP's mean charges of an element differed by 0.01 e in the median, and by about 0.3 e at most, in perchlorates, where our DFT code's match a calculation with all the electrons."}, "notes": ["Sites are numbered by element in the order of the structure's list, and are given only where an element's atoms differ by 0.05 e or more.", "A Bader charge is not an oxidation state: in a salt it's usually smaller, and in an alloy it also counts how the atoms share the space.", "Our own script averages the atoms' charges, and gives any maximum of the density on a bond between two like atoms of a non-metal or metalloid to those atoms.", "The values leave out spin–orbit coupling.", "The remaining notes are on the crystal's structure and ground state.", "The gap of a halide in r²SCAN is typically 25 to 35% too narrow, by our tests."], "structure": {"cell": {"a": 4.177, "c": 15.086}, "sites": [["Sr", "1a", 0, 0, 0], ["Sr", "1a", 0, 0, 0.5011], ["Sr", "1b", 0.5, 0.5, 0.6837], ["Sn", "1b", 0.5, 0.5, 0.1842], ["Br", "1a", 0, 0, 0.2633], ["Br", "1a", 0, 0, 0.7677], ["Br", "1b", 0.5, 0.5, 0.4186], ["Br", "1b", 0.5, 0.5, 0.9178], ["F", "2c", 0.5, 0, 0.0912], ["F", "2c", 0.5, 0, 0.593]], "relaxed_in": "r²SCAN", "starting_structure": "a calculated one, made by putting other elements into a structure from the Materials Project or the Crystallography Open Database and relaxing it with the learned potential PET-OMat"}, "values": {"mean_charges_e": {"Sr": 1.67, "Sn": 1.47, "Br": -0.76, "F": -0.86}, "charges_of_unlike_sites_e": {"Br1": -0.67, "Br2": -0.8, "Br3": -0.78, "Br4": -0.79}, "mean_basin_volumes_Å3": {"Sr": 17.3, "Sn": 20.3, "Br": 34.2, "F": 13.6}}, "ground_state": {"method": "r²SCAN", "program": "our DFT code", "energy_above_hull_meV_per_atom": 28, "magnetic_order": "none"}, "run_times": {"this_property": ["Our DFT code, r²SCAN single point with Bader charges (12 atoms, 243 k-points): 34 s on 4 vCPUs (Intel Xeon)."]}}